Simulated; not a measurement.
{"formula": "BaCa2O3", "space_group": "P-3m1", "property": "Seebeck coefficient against doping and temperature", "of": {"carriers": "electrons"}, "method": {"name": "Boltzmann equation at a constant relaxation time, on HSE06's bands with spin–orbit coupling, as our own script fitted them to its levels and r²SCAN's", "program": "The DFT code and BoltzTraP2 26.3.1", "known_error": "In our only tests with gaps over 1 eV in r²SCAN, on three oxides and TiCoSb, whose gaps reach 2.2 eV, it fell short of all 14 measured coefficients, typically by a third. Our checks add no k-points between the lines that a note describes, so a value can occasionally be off by several times what they show, above all where many bands cross near an edge, as in a supercell."}, "notes": ["Each mass is that of one parabolic band with as many electrons and the same conductivity or Seebeck coefficient.", "The values without an axis are for grains of all orientations side by side.", "While one sign of carrier conducts, the coefficient depends on how the relaxation time changes with energy, and not on its length. The second set of values has scattering in proportion to the density of states, which in doped crystals missed measurements by more, nearly always falling short, and sometimes had the wrong sign.", "The highest power factor is sought among the dopings of 10¹⁷ to 10²¹ per cm³ that give the coefficient the carriers' own sign, and leave the Fermi level within 0.5 eV of the gap.", "Doping only moves the Fermi level in the static crystal's bands, which is crude at 10²¹ per cm³. Phonon drag and polarons are left out, and whether the crystal can be so doped or so heated isn't calculated.", "The remaining notes are on the crystal's structure and ground state.", "The gap in r²SCAN is typically 20 to 30% too narrow, by our tests."], "values": {"net_doping_per_cm3": [1e+18, 1e+19, 1e+20, 1e+21], "seebeck_coefficient_microvolt_per_K": {"300 K": [-540, -343, -160, -46], "600 K": [-633, -435, -243, -86], "900 K": [-686, -488, -293, -118]}, "seebeck_coefficient_with_scattering_by_density_of_states_microvolt_per_K": {"300 K": [-492, -297, -120, -24], "600 K": [-581, -383, -193, -59], "900 K": [-635, -438, -244, -90]}, "seebeck_coefficient_by_axis_microvolt_per_K": {"a": {"300 K": [-542, -345, -163, -51], "600 K": [-638, -440, -248, -92], "900 K": [-693, -495, -300, -124]}, "c": {"300 K": [-532, -335, -150, -15], "600 K": [-608, -410, -215, -39], "900 K": [-646, -448, -250, -62]}}, "conductivity_over_relaxation_time_1e18_per_ohm_m_s": {"300 K": [0.047, 0.47, 4.6, 42], "600 K": [0.045, 0.45, 4.5, 41], "900 K": [0.043, 0.43, 4.3, 39]}, "conductivity_over_relaxation_time_by_axis_1e18_per_ohm_m_s": {"a": {"300 K": [0.057, 0.57, 5.7, 55], "600 K": [0.056, 0.56, 5.6, 54], "900 K": [0.055, 0.55, 5.5, 53]}, "c": {"300 K": [0.027, 0.27, 2.6, 15], "600 K": [0.023, 0.23, 2.2, 14], "900 K": [0.019, 0.19, 1.8, 12]}}, "fermi_level_above_the_conduction_band_bottom_eV": {"300 K": [-0.1, -0.04, 0.04, 0.23], "600 K": [-0.25, -0.13, 0.0, 0.22], "900 K": [-0.43, -0.25, -0.06, 0.2]}, "conductivity_mass_in_electron_masses": {"300 K": [0.6, 0.6, 0.61, 0.68], "600 K": [0.62, 0.62, 0.63, 0.69], "900 K": [0.65, 0.65, 0.66, 0.71]}, "seebeck_mass_in_electron_masses": {"300 K": [1.4, 1.4, 1.4, 1.6], "600 K": [1.5, 1.5, 1.5, 1.5], "900 K": [1.5, 1.5, 1.5, 1.5]}, "highest_power_factor_over_relaxation_time_1e10_W_per_m_K2_s": {"300 K": 12, "600 K": 34, "900 K": 57}, "doping_at_that_power_factor_per_cm3": {"300 K": 2e+20, "600 K": 4e+20, "900 K": 6e+20}, "seebeck_coefficient_at_that_power_factor_microvolt_per_K": {"300 K": -130, "600 K": -138, "900 K": -150}, "gap_of_these_bands_eV": 3.85}, "structure": {"cell": {"a": 3.546, "c": 8.839}, "sites": [["Ba", "1a", 0, 0, 0], ["Ca", "2d", "1/3", "2/3", 0.3474], ["O", "1b", 0, 0, 0.5], ["O", "2d", "1/3", "2/3", 0.8047]], "relaxed_in": "r²SCAN", "starting_structure": "a calculated one from the Open Quantum Materials Database"}, "ground_state": {"method": "r²SCAN", "program": "dft", "energy_above_hull_meV_per_atom": 88, "magnetic_order": "none"}, "notes_on_the_results": {"notes": ["The bands are r²SCAN's, corrected by a fit to HSE06's own levels at 61 k-points. Near the edges the fit misses a point that is left out of it by about 3 meV, on average.", "The bands have a gap of 3.85 eV, against a gap of 2.89 eV in r²SCAN with spin–orbit coupling.", "Within 0.3 eV of their bottom, the conduction bands have minima at M (3 valleys). Valleys with a barrier of under 15 meV between them count as one. Where two bands cross, the interpolation can make the crossing look like a valley.", "The sums count the calculated bands' states within 1.2 eV of the band edges, with BoltzTraP2's limit on the Fermi function's argument (fd._FD_XMAX) set to 60. For the second set, our script finds the mean squared velocity at each energy in bins of 0.005 meV, on up to eight randomly shifted k-meshes.", "BoltzTraP2 interpolated the bands from 403 k-points that symmetry leaves distinct, and misses further points near the edges by about 5 meV. The crystal's lattice planes lie up to 8.8 Å apart, so each k-point near a band edge was put on a line of 20 across the zone, at right angles to those planes. As a check, the sums were repeated with lines of half as many, and with a Fourier series that is smoother from one line to the next, each time with other random shifts. That changes the given tables of Seebeck coefficients and conductivities by 1% or less, with a coefficient's size taken as at least 86 μV/K and at most 500."]}, "run_times": {"this_property": ["r²SCAN+SOC single point with band energies, 2 runs (6 atoms, 144 k-points): 8 s (bands at 60 k-points) and 16 s (bands at 115 k-points) on 16 vCPUs (Intel Xeon).", "r²SCAN+SOC single point with band energies, 2 runs (6 atoms, 144 k-points, bands at 13 k-points): 20 to 22 s each on 4 vCPUs (Intel Xeon).", "Gaussian-process model of a hybrid's correction to the bands, 3 runs: 1 s each on 4 vCPUs (AMD EPYC), summing to 3 s.", "HSE06+SOC single point with band energies, 2 runs (6 atoms, 81 k-points, light settings): 46 s (bands at 20 k-points) and 62 s (bands at 28 k-points) on 16 vCPUs (Intel Xeon).", "r²SCAN+SOC single point with band energies, 2 runs (6 atoms, 144 k-points): 10 s (bands at 131 k-points) and 10 s (bands at 130 k-points) on 16 vCPUs (Intel Xeon).", "BoltzTraP2, band interpolation and Boltzmann transport, 3 runs (6 atoms, 8 bands): from 18 s to 33 s (both of those: 403 irreducible k-points) on 4 vCPUs (AMD EPYC), summing to 70 s.", "BoltzTraP2, band interpolation and search for valleys (6 atoms, 8 bands, 148 irreducible k-points): 5 s on 4 vCPUs (AMD EPYC).", "Together these used 49 vCPU-minutes."]}}